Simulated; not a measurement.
{"formula": "BaZnF4", "space_group": "Cmc2_1", "property": "the thermal expansion, the Grüneisen parameter, and the volume and bulk modulus when warm", "method": {"name": "quasi-harmonic phonons, starting from the crystal as relaxed in r²SCAN", "program": "The DFT code; the learned potential PET-OMAD; the learned potential PET-MAD; the learned potential PET-OMat", "settings": {"functional": "PBEsol", "axes": false}, "run_in": "PBEsol", "in_general": "Phonons at a few wavevectors are calculated with the crystal pulled and pushed, after relaxing it in the chosen functional. Grüneisen's relation gives the expansion, at the volume of 0 K. Further anharmonicity and magnetic disorder are left out. For 50 simple crystals at 300 K, PBEsol and r²SCAN were typically 5–10% off measurement, and one time in ten a quarter off (Adachi, 2009; Corruccini and Gniewek, 1961; others). The DFT code gives the forces and stresses. Our own scripts take the compliance and the phonons by finite differences, and sum over the modes. Learned potentials, on structures that they relaxed, usually guide the choice of wavevectors and swelling."}, "caution": "Some of these results are doubtful; see the notes after them.", "structure": {"cell": {"a": 4.212, "b": 14.5, "c": 5.822}, "sites": [["Ba", "4a", 0, 0.1464, 0], ["Zn", "4a", 0, 0.4121, 0.0375], ["F", "4a", 0, 0.0779, 0.5483], ["F", "4a", 0, 0.3012, 0.2396], ["F", "4a", 0, 0.3311, 0.7672], ["F", "4a", 0, 0.4718, 0.3612]], "relaxed_in": "r²SCAN", "starting_structure": "a measured one from the Crystallography Open Database"}, "values": {"mean_linear_thermal_expansion_at_300_K_by_PBEsol_in_10⁻⁶/K": null, "mean_linear_thermal_expansion_from_300_to_1000_K_by_PBEsol_in_10⁻⁶/K": null, "mean_Grüneisen_parameter_at_300_K_by_PBEsol": null, "thermal_pressure_coefficient_at_300_K_by_PBEsol_in_MPa/K": null, "Reuss_bulk_modulus_at_300_K_by_PBEsol_in_GPa": null, "heat_capacity_at_constant_pressure_at_300_K_by_PBEsol_in_J/(K·mol_of_atoms)": null, "volume_at_300_K_with_vibrations_by_PBEsol_in_Å³_per_atom": null, "mean_linear_thermal_expansion_at_300_K_in_the_full_quasi-harmonic_approximation_by_PBEsol_in_10⁻⁶/K": null, "share_of_the_positive_part_of_the_expansion_at_300_K_that_modes_with_a_negative_Grüneisen_parameter_cancel_by_PBEsol_in_%": null}, "notes_on_the_results": {"notes": ["Thermal expansion, quasi-harmonic to first order, in the DFT code with PBEsol, after relaxing the crystal again in that method, to 14.75 Å³ per atom. The expansion isn't settled, since its modes vary too much over the zone: a set of wavevectors and a finer one give mean linear coefficients of 16.8 and 22.3 × 10⁻⁶/K. Also, some modes change so steeply with strain that the approximation fails by 300 K, as it does near a soft mode or in a very anharmonic crystal. The mode most at fault lies at 9 cm⁻¹, with 67% of its kinetic energy on Ba, and has a Grüneisen parameter of 26.6. Taken at face value it gives a mean linear coefficient of 22.3 × 10⁻⁶/K. The numbers that follow may be far off, and aren't counted as results. The phonons are frozen waves at 2 special wavevectors, in supercells of up to 48 atoms, with the crystal pulled and pushed by up to 0.8%. As a check, a set that samples the zone more coarsely (one special wavevector, in a supercell of 48 atoms) gives a mean coefficient of 16.8 × 10⁻⁶/K and a mean Grüneisen parameter of 1.12. Both sets were chosen by the learned potentials PET-MAD and PET-OMat, which give 27.3 and 19.6 × 10⁻⁶/K for the mean coefficient, on structures that the potentials relaxed and DFT didn't.", "At 300 K the mean linear coefficient is 22.3 × 10⁻⁶/K. The mean coefficient is 20.5 at 200 K, 23.1 at 400 K, 23.5 at 500 K and 23.8 at 700 K. By 1000 K its mean length has changed by over 1.7%, beyond which this first-order theory isn't trusted. At face value, and if the crystal stays solid, it gives 24.0 at 1000 K, 24.1 at 1300 K and an average of 23.6 from 300 to 1000 K, which isn't counted as a result. The modes and the stiffness are kept as at 0 K, so a real crystal's coefficient usually rises further when hot. At 100 K these wavevectors give 15.4, which may be far off, since they stand poorly for the lowest modes.", "At 300 K the coefficient is the mean Grüneisen parameter, 1.49, times the heat capacity, 2.52 J/(K cm³), over three times the bulk modulus, 56.0 GPa by Reuss's bound, all at the volume that zero-point motion gives at 0 K. The first two multiply to the thermal pressure coefficient, by which the pressure rises at fixed volume: 3.75 MPa/K. The full quasi-harmonic approximation, which lets the crystal soften as it swells, runs away by 300 K. Here the full approximation takes each frequency as a straight line in the strain. In our test on seven cubic crystals, a fifth to a third of its rise over the first-order value came from that simplification.", "The lowest third of the modes, at 88 cm⁻¹ on average and with 43% of their kinetic energy on Ba, have a Grüneisen parameter of 2.14, and add 11.6 × 10⁻⁶/K to the mean coefficient. For the middle third (194 cm⁻¹, 74% on F) those are 0.99 and 5.1, and for the highest (340 cm⁻¹, 89% on F) 1.27 and 5.6. In the coarser set of wavevectors the parameters differ from these by up to 0.98, and the frequencies by up to 5%. No mode at these wavevectors has a negative Grüneisen parameter.", "Zero-point motion changes the static crystal's volume by +0.87%, and warming to 300 K by a further +1.51%, which makes 15.10 Å³ per atom. That takes the bulk modulus from the static crystal's 56.8 GPa to 54.5. The heat capacity at 300 K is 22.6 J/(K·mol of atoms) at constant volume, and 23.2 at constant pressure.", "The calculated modes' frequencies follow, in cm⁻¹ at the volume of 0 K, with each one's Grüneisen parameter under an even pressure in brackets. At q = (0, 1/2, 1/4), which stands for 50.0% of the zone: 31 (1.23), 45 (0.83), 51 (1.20), 65 (2.31), 71 (1.21), 72 (1.19), 79 (0.27), 96 (1.25), 104 (1.21), 106 (0.34), 132 (0.35), 142 (1.37), 149 (1.20), 159 (1.09), 171 (0.60), 177 (0.83), 182 (1.27), 184 (0.75), 192 (0.82), 196 (0.97), 198 (0.93), 213 (0.27), 234 (2.11), 235 (0.60), 238 (1.99), 250 (0.67), 285 (1.36), 288 (1.60), 327 (1.28), 333 (0.77), 343 (0.79), 359 (1.36), 390 (1.50), 408 (1.43), 449 (1.35), 465 (1.30). At q = (1/2, 0, 1/4), which stands for 50.0% of the zone: 9 (27), 31 (2.42), 74 (0.52), 78 (1.01), 95 (1.72), 99 (0.99), 109 (0.62), 110 (0.59), 120 (1.02), 120 (0.70), 132 (0.78), 148 (1.18), 157 (0.61), 157 (0.56), 171 (1.59), 181 (1.23), 182 (1.12), 191 (0.68), 206 (0.51), 207 (1.12), 220 (2.05), 222 (1.33), 230 (0.78), 237 (0.78), 249 (1.20), 249 (0.63), 267 (1.05), 268 (1.39), 307 (1.16), 314 (1.09), 329 (1.46), 345 (1.71), 378 (1.68), 405 (1.55), 449 (1.12), 475 (1.15). Here q is in the reciprocal axes of the conventional cell.", "In DFT the crystal is stable at the wavevectors that were calculated, near the volume that zero-point motion gives it. It is stable throughout the zone in the learned potentials PET-MAD and PET-OMat, on structures that the potentials relaxed and DFT didn't. But in the learned potential PET-OMAD, which relaxes the structure in place of DFT, the crystal has an imaginary mode of 19i cm⁻¹ at rest or under a slight strain. None of the distortions that DFT tried, frozen in with nothing relaxed, lowers its energy noticeably. If it has a very soft mode after all, DFT's wavevectors miss what that adds. Left out are defects, melting and other changes of phase, and any anharmonicity beyond the modes' shift with strain."], "on_the_method": {"caveats": ["The full quasi-harmonic approximation, which lets the crystal soften as it swells, runs away by 300 K. Here the full approximation takes each frequency as a straight line in the strain. In our test on seven cubic crystals, a fifth to a third of its rise over the first-order value came from that simplification."]}}, "run_times": {"this_calculation": ["PBEsol single point, 38 runs: from 3 s (12 atoms, 48 k-points) to 21 s (24 atoms, 112 k-points) on 4 vCPUs (AMD EPYC), summing to 4.5 min.", "PBEsol single point, 124 runs: from 7 s (24 atoms, 120 k-points) to 40 s (48 atoms, 18 k-points) on 16 vCPUs, summing to 33 min.", "PBEsol relaxation (12 atoms, 48 k-points, 8 steps): 23 s on 4 vCPUs (AMD EPYC).", "The learned potential PET-OMAD, relaxation, and quasi-harmonic phonons in supercells (12-atom unit cell): 48 s on 4 vCPUs (Intel Xeon).", "The learned potential PET-MAD, relaxation, and quasi-harmonic phonons in supercells (12-atom unit cell): 62 s on 4 vCPUs (Intel Xeon).", "The learned potential PET-OMat, relaxation, and quasi-harmonic phonons in supercells (12-atom unit cell): 46 s on 4 vCPUs (Intel Xeon).", "The learned potential PET-MAD, search for soft phonons and shears in small supercells, with nothing relaxed (12-atom unit cell, 6 irreducible q-points): 44 s on 4 vCPUs (Intel Xeon).", "The learned potential PET-OMat, search for soft phonons and shears in small supercells, with nothing relaxed (12-atom unit cell, 6 irreducible q-points): 33 s on 4 vCPUs (Intel Xeon).", "Together these used 9.5 vCPU-hours."]}}